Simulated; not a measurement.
{"material": "amorphous Si₈₄Ca₁₆ oxide", "family": "silicate glasses and oxynitrides", "design": {"base": "Si", "second": "Ca", "second_percent": 16, "third": null, "third_percent": 0, "fourth": null, "fourth_percent": 0, "nitrogen": 0}, "nominal_atomic_percent": {"Ca": 5.63, "O": 64.79, "Si": 29.58}, "method": "One cell of this glass, which learned potentials quenched from the melt and DFT then relaxed. One cell's values scatter about the glass's. Springs kept the hot anions from pairing. So fast a quench leaves more disorder than a real glass has, and the composition may really crystallise or unmix. VASP then calculated the cells in r²SCAN+rVV10 at one k-point, without spin. A cell counts as relaxed if no force is over 0.15 eV/Å. A learned potential proposes how the ions follow a strain or a field, and directions in which it slides are pinned. That can leave one cell's modulus a fifth too high. The moduli are Voigt's averages, an upper bound. Neighbours are counted within 1.32 times the cation's usual distance to its three nearest anions, and their means are over the cations. The mean bond length averages each kind of bond's median. The formation energy is from the elements' crystals and molecules, whose runs had their own cutoff and k-meshes, with no correction. The electrons' responses are plain r²SCAN's. The spectrum is of independent electrons on a finer mesh, with the empty bands raised by HSE06's shift. Tauc's line is fitted where α is 30,000 to 200,000 per cm, and no gap is given where it ends well below the cells' lowest transitions. The index is at 633 nm, from ε∞ in a finite field, with that spectrum's dispersion.", "check_against_measurements": {"summary": "Against measurements on dense films and bulk glasses of oxides and oxynitrides, this method's mean error, and its root-mean-square error in a change, were: density 1% low and 5% (45 cases); Young's modulus 18% low and 21% (29 cases); index 1% high and 3% (34 cases); dielectric constant κ 3% low and 37% (76 cases); Tauc gap 13% low and 23% (31 cases, and 1 with no value). Over amorphous materials of all sorts, they were 1% high and 2% for 50 bond lengths, and 1% high and 13% for 53 coordination numbers. No formation energy or thermal conductivity was compared.", "properties": {"density": {"bar": "met", "least_change_taken_as_resolved": "12%"}, "Young's modulus": {"bar": "missed, with an error in a change of 21% (23% among films), against a bar of 11% and 64% for predicting no change", "least_change_taken_as_resolved": "26%"}, "refractive index": {"bar": "missed, with an error in a change of 4.1% among films, against a bar of 3.5% and 19% for predicting no change", "least_change_taken_as_resolved": "7%"}, "dielectric constant κ": {"bar": "missed, with an error in a change of 37% (45% among films), against a bar of 15% and 90% for predicting no change", "least_change_taken_as_resolved": "57%"}, "Tauc gap": {"bar": "missed, with an error in a change of 23%, against a bar of 9% and 39% for predicting no change", "least_change_taken_as_resolved": "26%"}, "mean bond length": {"bar": "missed, with an error in a change of 2.7% among films, against a bar of 2% and 22% for predicting no change", "least_change_taken_as_resolved": "4%"}, "mean coordination number": {"bar": "missed, with an error in a change of 13% (15% among films), against a bar of 10% and 69% for predicting no change", "least_change_taken_as_resolved": "17%"}}}, "atoms_in_the_cell": {"Ca": 6, "O": 66, "Si": 30}, "density_g_per_cm3": 2.387, "youngs_modulus_gpa": 67.758, "mean_coordination": 4.194, "mean_bond_length_angstrom": 1.772, "formation_energy_ev_per_atom": -3.045, "static_dielectric_constant": 5.45, "refractive_index": 1.515, "tauc_gap_ev": 7.038, "bulk_modulus_gpa": 35.082, "shear_modulus_gpa": 28.758, "electronic_dielectric_constant": 2.267, "hse06_gap_between_levels_at_gamma_ev": 5.952, "failures": [], "structure_from_the_learned_potential": {"cubic_cell_side_angstrom": 11.404, "positions_angstrom": {"Ca": [[3.794, 3.534, 1.957], [6.612, 3.845, 5.56], [6.209, 5.056, 11.296], [2.565, 8.602, 5.453], [0.89, 6.388, 3.008], [3.539, 2.632, 6.464]], "O": [[4.849, 4.439, 6.921], [10.846, 11.158, 1.34], [1.229, 10.933, 10.461], [3.147, 6.366, 6.207], [5.486, 7.075, 7.024], [9.288, 1.433, 2.601], [3.297, 0.628, 0.958], [9.98, 11.279, 9.877], [7.495, 6.741, 2.783], [5.329, 2.116, 4.983], [9.694, 7.803, 1.759], [11.393, 0.195, 7.6], [9.599, 7.323, 10.565], [2.051, 8.401, 10.168], [2.087, 11.035, 3.145], [7.878, 0.664, 0.475], [1.209, 5.729, 7.786], [9.047, 3.929, 10.17], [2.456, 3.817, 9.087], [5.799, 6.092, 4.599], [10.003, 4.972, 6.058], [2.516, 1.103, 7.446], [11.168, 0.328, 3.98], [9.307, 6.302, 8.297], [3.697, 6.09, 8.711], [3.789, 9.628, 1.721], [10.788, 3.85, 0.751], [0.499, 1.985, 2.141], [6.427, 10.117, 7.21], [8.117, 3.967, 7.722], [4.471, 9.574, 5.424], [2.522, 7.898, 3.314], [8.779, 5.483, 0.947], [9.673, 1.999, 8.333], [9.943, 5.77, 3.388], [8.841, 10.967, 7.607], [7.705, 6.039, 6.208], [6.548, 11.109, 4.734], [4.51, 0.419, 3.195], [1.723, 5.862, 10.43], [5.09, 7.582, 2.521], [5.519, 5.002, 2.146], [8.133, 8.586, 8.655], [1.998, 9.943, 8.087], [7.156, 6.43, 9.946], [5.507, 0.806, 11.035], [4.302, 3.85, 11.146], [1.927, 3.201, 0.284], [1.55, 10.815, 5.675], [11.307, 1.51, 11.042], [3.706, 10.449, 10.141], [7.152, 10.792, 9.633], [8.064, 3.131, 1.035], [8.373, 3.82, 4.284], [6.708, 1.584, 2.765], [10.832, 9.454, 11.182], [1.84, 1.909, 4.589], [3.094, 7.174, 0.881], [7.336, 2.061, 9.583], [3.301, 1.644, 10.001], [2.045, 4.274, 3.171], [0.827, 6.685, 5.219], [6.909, 8.488, 5.272], [0.484, 7.288, 0.709], [11.094, 3.581, 4.205], [1.753, 4.147, 5.767]], "Si": [[7.647, 10.071, 8.264], [2.217, 9.933, 9.709], [1.543, 11.312, 7.28], [10.006, 0.397, 8.367], [5.946, 6.297, 2.974], [9.242, 4.049, 0.368], [1.326, 0.351, 4.371], [8.854, 5.349, 7.126], [10.442, 8.048, 0.31], [11.103, 11.134, 11.086], [7.019, 0.716, 10.497], [3.603, 8.079, 2.17], [7.955, 1.666, 1.755], [1.608, 5.74, 6.2], [1.289, 3.456, 4.323], [1.862, 7.24, 11.242], [4.371, 5.925, 7.233], [0.451, 2.605, 0.631], [9.772, 4.486, 4.494], [3.038, 3.156, 10.453], [3.951, 0.466, 10.862], [10.771, 0.838, 2.496], [2.241, 5.419, 8.985], [8.449, 7.173, 9.419], [6.004, 9.85, 5.655], [8.555, 2.957, 8.959], [8.962, 6.445, 2.251], [5.816, 0.945, 3.993], [6.504, 7.028, 5.77], [3.439, 11.09, 2.275]]}}, "structure_relaxed_by_dft": {"cubic_cell_side_angstrom": 11.417, "positions_angstrom": {"Ca": [[3.827, 3.513, 1.973], [6.613, 3.873, 5.503], [6.198, 5.069, 11.282], [2.572, 8.606, 5.476], [0.914, 6.386, 3.011], [3.575, 2.617, 6.489]], "O": [[4.883, 4.443, 6.942], [10.903, 11.175, 1.366], [1.218, 10.929, 10.501], [3.164, 6.368, 6.227], [5.502, 7.081, 7.042], [9.309, 1.435, 2.6], [3.296, 0.623, 0.953], [9.995, 11.323, 9.889], [7.503, 6.728, 2.825], [5.31, 2.147, 4.939], [9.663, 7.814, 1.749], [0.003, 0.233, 7.607], [9.612, 7.316, 10.563], [2.053, 8.409, 10.198], [2.098, 11.053, 3.159], [7.891, 0.665, 0.476], [1.212, 5.741, 7.797], [9.061, 3.941, 10.176], [2.464, 3.824, 9.101], [5.776, 6.105, 4.604], [10.012, 4.984, 6.052], [2.564, 1.071, 7.456], [11.192, 0.353, 4.002], [9.318, 6.325, 8.276], [3.703, 6.094, 8.732], [3.766, 9.623, 1.716], [10.801, 3.87, 0.75], [0.504, 2.014, 2.157], [6.444, 10.137, 7.217], [8.12, 3.985, 7.725], [4.469, 9.596, 5.447], [2.543, 7.894, 3.35], [8.771, 5.492, 0.949], [9.666, 2.01, 8.327], [9.968, 5.769, 3.376], [8.869, 10.972, 7.618], [7.705, 6.041, 6.185], [6.542, 11.14, 4.748], [4.527, 0.399, 3.174], [1.71, 5.869, 10.446], [5.096, 7.573, 2.498], [5.536, 4.988, 2.153], [8.135, 8.597, 8.668], [1.974, 9.949, 8.114], [7.178, 6.409, 9.93], [5.513, 0.81, 11.046], [4.307, 3.853, 11.166], [1.927, 3.21, 0.286], [1.554, 10.817, 5.691], [11.312, 1.517, 11.076], [3.704, 10.467, 10.146], [7.169, 10.819, 9.636], [8.084, 3.134, 1.033], [8.4, 3.816, 4.273], [6.72, 1.587, 2.758], [10.77, 9.485, 11.208], [1.858, 1.905, 4.61], [3.054, 7.158, 0.913], [7.342, 2.076, 9.603], [3.3, 1.65, 10.015], [2.09, 4.267, 3.187], [0.841, 6.66, 5.214], [6.897, 8.504, 5.267], [0.456, 7.312, 0.71], [11.139, 3.603, 4.216], [1.789, 4.139, 5.788]], "Si": [[7.664, 10.087, 8.273], [2.212, 9.942, 9.735], [1.551, 11.322, 7.295], [10.025, 0.412, 8.372], [5.948, 6.294, 2.978], [9.251, 4.065, 0.363], [1.338, 0.349, 4.39], [8.855, 5.36, 7.115], [10.421, 8.063, 0.307], [11.105, 11.158, 11.115], [7.03, 0.723, 10.512], [3.601, 8.076, 2.18], [7.975, 1.67, 1.755], [1.625, 5.735, 6.213], [1.32, 3.457, 4.34], [1.839, 7.245, 11.264], [4.389, 5.927, 7.256], [0.45, 2.622, 0.642], [9.798, 4.49, 4.488], [3.038, 3.162, 10.47], [3.956, 0.469, 10.871], [10.799, 0.854, 2.513], [2.239, 5.426, 9.002], [8.464, 7.176, 9.413], [6.007, 9.871, 5.665], [8.556, 2.974, 8.963], [8.963, 6.446, 2.258], [5.816, 0.951, 3.98], [6.501, 7.04, 5.771], [3.438, 11.094, 2.267]]}}, "run_times": ["melt and quench on the learned potential PET-MAD-S 1.6 (with VASP's single points, to correct its pressure), 6 runs (99 to 102 atoms): 6,671 to 8,166 s each on 4 vCPUs (AMD EPYC).", "r²SCAN+rVV10 relaxation in VASP, 6 runs (99 to 102 atoms): 306 to 2,117 s each on 16 vCPUs (AMD EPYC, Intel Xeon).", "r²SCAN response to a field in VASP, 4 runs (99 to 102 atoms): 1,452 to 2,694 s each on 16 vCPUs (AMD EPYC).", "r²SCAN response to a field in VASP (again, by damped steps, as the Born charges had missed their sum rule), 2 runs (102 atoms): 1,353 to 2,665 s each on 16 vCPUs (AMD EPYC, Intel Xeon).", "r²SCAN+rVV10 force constants in VASP, 4 runs (99 to 102 atoms): 508 to 914 s each on 16 vCPUs (AMD EPYC, Intel Xeon).", "r²SCAN+rVV10 elastic constants in VASP, 6 runs (99 to 102 atoms): 702 to 1,412 s each on 16 vCPUs (AMD EPYC, Intel Xeon).", "HSE06 levels in VASP, 4 runs (99 to 102 atoms): 134 to 190 s each on 16 vCPUs (AMD EPYC, Intel Xeon).", "r²SCAN optical spectrum in VASP, 4 runs (99 to 102 atoms): 613 to 1,272 s each on 16 vCPUs (AMD EPYC)."]}